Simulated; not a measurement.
{"formula": "Ca2(Se2O5)(SeO3)", "space_group": "P-1", "property": "point defect", "of": {"defect": "interstitial H"}, "method": {"name": "HSE06 supercell at one k-point, with the atoms held where r²SCAN left them after a search in PBEsol, and corrected for its size", "program": "VASP 6.6.1, with our DFT code for the band gap and the permittivities, and pydefect 0.10.1 for the correction", "known_error": "Hydrogen's levels were 0.09 eV from measured ones on average in eight semiconductors, though in wide gaps it came out deep where a shallow state is also seen."}, "notes": ["Charges from +1 to −1 were calculated, in a supercell of 78 atoms whose images lie 10.5 Å apart. There, at one mean-value k-point, away from Γ, VASP relaxed ten defect structures with PBEsol, and then, with r²SCAN, the best at each charge that the defect held. A relaxation stops, often at its first step in the second functional, once it is predicted to gain under 4 meV more in the first or 8 meV in the second, and that gain is counted. One that runs out of steps may have up to 50 meV left. The size correction (after Kumagai and Oba) uses a static permittivity of 6.0 to 11.7 by axis.", "Only its likeliest places were calculated, so a lower one may have been missed. Only the nearest neighbours are listed, so longer bonds may be left out.", "The remaining notes are on the crystal's structure and ground state.", "The gap in r²SCAN is typically 20 to 30% too narrow, by our tests."], "caution": "Some of these results are doubtful; see the notes after them.", "structure": {"cell": {"a": 5.521, "b": 8.255, "c": 8.725, "alpha": 92.8, "beta": 95.91, "gamma": 97.33}, "sites": [["Ca", "2i", 0.2079, 0.3392, 0.0381], ["Ca", "2i", 0.258, 0.5442, 0.6525], ["Se", "2i", 0.225, 0.1774, 0.4207], ["Se", "2i", 0.2734, 0.9435, 0.8177], ["Se", "2i", 0.3242, 0.6899, 0.2396], ["O", "2i", 0.0054, 0.0222, 0.3112], ["O", "2i", 0.0484, 0.3147, 0.4782], ["O", "2i", 0.0484, 0.5733, 0.1788], ["O", "2i", 0.1819, 0.7547, 0.8702], ["O", "2i", 0.2486, 0.0731, 0.9628], ["O", "2i", 0.3674, 0.2668, 0.2798], ["O", "2i", 0.4114, 0.6267, 0.4159], ["O", "2i", 0.4903, 0.4178, 0.86]], "relaxed_in": "r²SCAN", "starting_structure": "a calculated one from the Materials Project"}, "values": {"host_band_gap_eV": 4.92, "stable_charges": [1, -1], "transition_levels": [{"charges": "+1/-1", "above_valence_band_eV": 3.18, "below_conduction_band_eV": 1.74}]}, "ground_state": {"method": "r²SCAN", "program": "our DFT code", "energy_above_hull_meV_per_atom": 0, "magnetic_order": "none"}, "notes_on_the_results": {"notes": ["VASP then ran HSE06 on four of the defect's structures and on the perfect cell, with the atoms held. Those are the states that were stable in r²SCAN or might become so, and the hybrid hasn't tested any other charge. The valence-band top is the perfect cell's highest level, moved by r²SCAN's step from its k-point to the true top, and the gap of 4.9 eV is HSE06's by our DFT code.", "As the Fermi level rises through the gap, the defect's charge goes from +1 to −1. (+1/−1) lies 3.18 eV above the valence-band top and 1.74 eV below the conduction-band bottom. It takes more than one electron at once (negative U), and there the charge 0 lies 0.19 eV higher.", "Counting from the valence-band top, the study from r²SCAN's energies, in the same gap, has (+1/−1) at 3.11 eV.", "At a charge of +1, it has 2 O at 1.16 to 1.25 Å. At a charge of −1, it has 1 O at 1.04 Å, and one O atom has moved 1.0 Å towards it.", "In r²SCAN the lowest state at a charge of −1 came from the proton's own structure, and lies 1.52 eV below the best from the other starting structures.", "HSE06 often makes so wide a gap too narrow, by a few tenths of an eV or, in the widest, by over 2 eV, so levels may lie further from one edge or both than is given, and one just inside the true gap may be missed."]}, "run_times": {"this_property": ["Our DFT code, r²SCAN single point (26 atoms, 24 k-points): 18 s on 4 vCPUs (AMD EPYC).", "Our DFT code, HSE06 single point with band energies (26 atoms, 18 k-points, bands at 2 k-points): 3.3 min on 16 vCPUs (AMD EPYC).", "Our DFT code, r²SCAN single point with band energies (26 atoms, 64 k-points, bands at 4 k-points): 13 s on 16 vCPUs (AMD EPYC).", "Our DFT code, r²SCAN DFPT Γ-point phonons, permittivity and Born charges with their ground state (26 atoms, 24 k-points, further k-points of its own for the field's response): 90 s on 16 vCPUs (AMD EPYC).", "pydefect, finite-size charge corrections, 14 runs: 2 to 6 s each on 4 vCPUs (AMD EPYC), summing to 38 s.", "Its runs, timed or not, include those on the perfect crystal, and the semilocal search for the defect's structures."]}}